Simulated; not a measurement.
{"formula": "Ag2PdO2", "space_group": "Immm", "property": "the gap in a hybrid whose exact exchange follows the crystal's screening at every distance", "method": {"name": "a range-separated dielectric-dependent hybrid, starting from the crystal as relaxed in r²SCAN", "program": "dft", "run_in": "DD-RSH-CAM with spin–orbit coupling", "in_general": "DD-RSH-CAM (Chen et al., 2018, Phys. Rev. Materials 2, 073803) has full exact exchange at short range, and at long range a share 1/ε∞, by r²SCAN. Elements beyond Ni bring spin–orbit coupling, except beside some lanthanides. Zero-point motion is omitted. On 37 semiconductors without O or Cu, at measured cells, its mean error was 0.16 eV, and plain HSE06's 0.22. Many oxides' gaps are 0.5 to 1 eV too wide. The DFT code gives the permittivity, the screening and the levels. Our own scripts fit the range, and find the band edges, taking levels between the k-mesh's points from a like hybrid of shorter range.", "caveats": ["Where a band edge is made of d levels whose shell isn't full, DD-RSH-CAM's gap can be far too wide: by 1 to 3 eV in the monoxides from MnO to NiO (Liu et al., 2020, J. Phys.: Condens. Matter 32, 015502). In our tests it is 0.7 eV too wide in TiO₂, whose shell is empty, and in LiCoO₂, whose cobalt has no moment, it is 6.5 eV where HSE06 gives 4.2."]}, "notes": ["The DFT code calculated the crystal as relaxed in r²SCAN, with no atom moved, and made its orbitals self-consistent in the dielectric-dependent hybrid DD-RSH-CAM. Here its share of exact exchange falls from 100% at short range to 10.2% at long range, and the rest is PBE's. The share is half way down when two electrons are 0.33 Å apart.", "Where a band edge is made of d levels whose shell isn't full, DD-RSH-CAM's gap can be far too wide: by 1 to 3 eV in the monoxides from MnO to NiO (Liu et al., 2020, J. Phys.: Condens. Matter 32, 015502). In our tests it is 0.7 eV too wide in TiO₂, whose shell is empty, and in LiCoO₂, whose cobalt has no moment, it is 6.5 eV where HSE06 gives 4.2."], "values": {"band_gap_by_DD-RSH-CAM_in_eV": 1.15, "excess_of_the_least_direct_gap_over_the_band_gap_by_DD-RSH-CAM_in_eV": 1.19, "electronic_permittivity_by_r²SCAN": 9.85, "inverse_range_of_the_screening_in_Å⁻¹": 1.43}, "structure": {"cell": {"a": 3.01, "b": 4.554, "c": 9.938}, "sites": [["Ag", "4i", 0, 0, 0.3576], ["Pd", "2a", 0, 0, 0], ["O", "4j", 0.5, 0, 0.1392]], "relaxed_in": "r²SCAN", "starting_structure": "a measured one from the Crystallography Open Database"}, "notes_on_the_results": {"notes": ["The share at long range is the inverse of the electronic permittivity, which by perturbation theory in r²SCAN is 9.85, the mean of the principal values 9.17, 9.60 and 10.77.", "The inverse range, μ = 1.43 Å⁻¹, is fitted to the screening, as calculated at 286 wavevectors in the random-phase approximation on r²SCAN's bands.", "Band gap in DD-RSH-CAM, with spin–orbit coupling: 1.15 eV, indirect, from the zone-boundary point k = (0.5, 0.5, 0.5) to Γ. The least direct gap is 2.35 eV, at Γ. Without the coupling the band gap is 1.18 eV. Here k is in the reciprocal axes of the conventional cell."]}, "run_times": {"this_calculation": ["r²SCAN DFPT permittivity and Born charges with their ground state (5 atoms, 320 k-points, 1,152-point k-mesh for the field's response in a reduced basis): 97 s on 16 vCPUs (AMD EPYC).", "RPA@r²SCAN dielectric matrix at one q-point with its ground state (5 atoms, 9 k-points, 611 empty bands, 150 eV screening cutoff): 6 s on 4 vCPUs (AMD EPYC).", "DD-RSH-CAM single point (5 atoms, 243 k-points): 18 s on 16 vCPUs (AMD EPYC).", "DD-RSH-CAM's screened stand-in single point with band energies (5 atoms, 243 k-points, bands at 7 k-points): 81 s on 16 vCPUs (Intel Xeon).", "r²SCAN+SOC single point with band energies (5 atoms, 200 k-points, with a search for the band edges over many further k-points): 15 s on 16 vCPUs (AMD EPYC).", "DD-RSH-CAM+SOC single point (5 atoms, 243 k-points): 96 s on 16 vCPUs (AMD EPYC).", "DD-RSH-CAM's screened stand-in+SOC single point with band energies (5 atoms, 243 k-points, bands at 1 k-point): 2.5 min on 16 vCPUs (Intel Xeon).", "Together these used 2.0 vCPU-hours."]}}